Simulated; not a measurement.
{"formula": "Sc3RuGa3Ge2", "space_group": "P-62m", "property": "orbital make-up of the electronic states", "method": {"name": "r²SCAN, with Löwdin's projections of the states", "program": "our DFT code", "known_error": "In our tests on 61 crystals, our DFT code and VASP agreed within 0.05 eV on a centre and 1 point on a share nine times in ten, but another choice of orbitals often changes a share by 10 to 60% of itself, and typically moves a centre by 0.1 eV, or by 0.3 for an early metal's d and 0.7 for a metal's p."}, "notes": ["Our DFT code projects the states on free atoms' orbitals, made orthogonal by Löwdin's method, and our own script averages over energy, so counts and shares are approximate.", "A shell's centre is the mean energy of the middle 80% of its filled states, over all its element's atoms, and its marks are the means around their 10% and 90% points. Its count includes its share of the bonds, so a formally empty shell has one too.", "Energies are from the Fermi level, and states are counted down to −12 eV, or −17 for Sc 3d, Ga 4s, Ga 4p, Ge 4s and Ge 4p. A shell may have gaps between its marks, so its centre is a mean and needn't be a level. Weight in a distant band can pull a mark far out, and the centre too.", "Densities of states are of both spins, and are converged to about 5%, except beside narrow peaks and in dips. Those at the Fermi level are averaged over about 0.1 eV, so beside a steep edge they take in its tail.", "The rest of the states lies in shells that aren't named, such as most elements' outer s, or in no orbital, as between the atoms. Most metals' empty p shells aren't projected on, so their neighbours' counts and shares take in part of that weight.", "The d shell of Sc is wide enough to take in part of the neighbours' states, so its weight in the filled states and at the Fermi level can be too high."], "values": {"filled_shells": {"Sc 3d": {"electrons_per_atom": 1.8, "centre_eV": -2.17, "lower_mark_eV": -6.4, "upper_mark_eV": -0.5}, "Ru 4d": {"electrons_per_atom": 7.5, "centre_eV": -2.06, "lower_mark_eV": -4.1, "upper_mark_eV": -0.9}, "Ga 4s": {"electrons_per_atom": 1.0, "centre_eV": -7.05, "lower_mark_eV": -10.5, "upper_mark_eV": -2.5}, "Ga 4p": {"electrons_per_atom": 2.3, "centre_eV": -3.72, "lower_mark_eV": -8.9, "upper_mark_eV": -0.8}, "Ge 4s": {"electrons_per_atom": 1.3, "centre_eV": -9.17, "lower_mark_eV": -11.0, "upper_mark_eV": -4.4}, "Ge 4p": {"electrons_per_atom": 3.2, "centre_eV": -3.24, "lower_mark_eV": -6.9, "upper_mark_eV": -1.2}}, "states_at_the_fermi_level_per_eV_per_atom": 0.25, "mean_states_per_eV_per_atom_in_ranges_from_the_fermi_level": {"−1.5 to 0 eV": 0.5, "−0.3 to 0 eV": 0.25, "0 to 0.3 eV": 0.23, "0 to 1.5 eV": 0.48}, "shares_at_the_fermi_level_percent": {"Sc 3d": 59, "Ga 4p": 14, "Ru 4d": 10, "Ge 4p": 8, "Ga 4s": 2, "the rest": 7}, "states_at_the_fermi_level_per_eV_per_atom_of_its_element": {"Sc 3d": 0.44, "Ru 4d": 0.21, "Ga 4s": 0.018, "Ga 4p": 0.1, "Ge 4s": 0.005, "Ge 4p": 0.089}}, "structure": {"cell": {"a": 6.659, "c": 4.068}, "sites": [["Sc", "3f", 0.4155, 0, 0], ["Ru", "1a", 0, 0, 0], ["Ga", "3g", 0.7629, 0, 0.5], ["Ge", "2d", "1/3", "2/3", 0.5]], "relaxed_in": "r²SCAN", "starting_structure": "a calculated one from the Alexandria database"}, "ground_state": {"method": "r²SCAN", "program": "our DFT code", "energy_above_hull_meV_per_atom": 0, "magnetic_order": "none"}, "notes_on_the_results": {"notes": ["Within 1.5 eV of the Fermi level the density of states, per eV and atom and averaged over about 0.1 eV, is highest (0.96) at +1.25 eV. Within 1.5 eV of the Fermi level it is lowest (0.22) at +0.30 eV."]}, "run_times": {"this_property": ["Our DFT code, r²SCAN single point with density of states (9 atoms, 324 k-points, 2,304-point k-mesh for the density of states): 28 s on 16 vCPUs (AMD EPYC)."]}}